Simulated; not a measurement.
{"formula": "Nb3Co3C", "space_group": "Fd-3m", "property": "magnetocrystalline anisotropy and orbital moments", "method": {"name": "r²SCAN with spin–orbit coupling, by second variation with a local stand-in for r²SCAN's exchange–correlation kernel in the spins' response", "program": "dft", "known_error": "We haven't tested its orbital moments against measurements."}, "notes": ["Orbital moments are means over a site's atoms, within atomic spheres, in second variation, and positive where parallel to the atom's spin.", "The finest k-mesh has 125 points, with 200 empty bands and a smearing of 0.1 eV.", "An element's sites are numbered as they come in the structure.", "The remaining notes are on the crystal's structure and ground state.", "r²SCAN puts the magnetic metals Cr, Fe and Co too low in energy beside many of their compounds, so one that has been made can seem unstable, most of all where that element is among its competing phases.", "r²SCAN can give a metal moments that are too large, or that the real one lacks, and can choose the wrong order."], "structure": {"origin_choice": 2, "cell": {"a": 11.373}, "sites": [["Nb", "48f", 0.4322, 0.125, 0.125], ["Co", "16c", 0, 0, 0], ["Co", "32e", 0.2012, 0.2012, 0.2012], ["C", "16d", 0.5, 0.5, 0.5]], "relaxed_in": "r²SCAN", "starting_structure": "a calculated one from the Materials Project"}, "values": {"anisotropy_constant_MJ_per_m3": null, "spin_magnetisation_T": 0.55, "orbital_moments_μB": {"spins along a": {"Nb": -0.005, "Co1": 0.083, "Co2": 0.089}}}, "ground_state": {"method": "r²SCAN", "program": "dft", "energy_above_hull_meV_per_atom": 36, "magnetic_order": "ferromagnetic"}, "notes_on_the_results": {"notes": ["Spin–orbit coupling is added to the collinear state by second variation. In r²SCAN the spin moments within atomic spheres are Nb −0.05, Co1 1.75, Co2 1.74 μB.", "The crystal and its order are cubic, so to second order in the coupling no direction is favoured. The fourth-order constant that is left isn't calculated. In a metal it is usually some hundredths of a MJ/m³, but can be much more where an atom has a large orbital moment."]}, "run_times": {"this_property": ["r²SCAN single point with force-theorem magnetic anisotropy (28 atoms, 5×5×5 k-mesh, spin-polarised): 65 s on 16 vCPUs (AMD EPYC)."]}}